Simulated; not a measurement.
{"formula": "ScZn4", "space_group": "I4/mmm", "property": "orbital make-up of the electronic states", "method": {"name": "r²SCAN, with Löwdin's projections of the states", "program": "our DFT code", "known_error": "In our tests on 61 crystals, our DFT code and VASP agreed within 0.05 eV on a centre and 1 point on a share nine times in ten, but another choice of orbitals often changes a share by 10 to 60% of itself, and typically moves a centre by 0.1 eV, or by 0.3 for an early metal's d and 0.7 for a metal's p."}, "notes": ["Our DFT code projects the states on free atoms' orbitals, made orthogonal by Löwdin's method, and our own script averages over energy, so counts and shares are approximate.", "A shell's centre is the mean energy of the middle 80% of its filled states, over all its element's atoms, and its marks are the means around their 10% and 90% points. Its count includes its share of the bonds, so a formally empty shell has one too.", "In our tests against measurement (in arXiv:1505.05245 and arXiv:2007.11150), r²SCAN put the d states of Zn and Cd 1.6 to 3.2 eV too high.", "Energies are from the Fermi level, and states are counted down to −17 eV. A shell may have gaps between its marks, so its centre is a mean and needn't be a level. Weight in a distant band can pull a mark far out, and the centre too.", "Densities of states are of both spins, and are converged to about 5%, except beside narrow peaks and in dips. Those at the Fermi level are averaged over about 0.1 eV, so beside a steep edge they take in its tail.", "The d shell of Sc is wide enough to take in part of the neighbours' states, so its weight in the filled states and at the Fermi level can be too high."], "caution": "Some of these results are doubtful; see the notes after them.", "values": {"filled_shells": {"Sc 3d": {"electrons_per_atom": 2.2, "centre_eV": -1.56, "lower_mark_eV": -5.4, "upper_mark_eV": -0.2}, "Zn 3d": {"electrons_per_atom": 10.0, "centre_eV": -7.59, "lower_mark_eV": -8.2, "upper_mark_eV": -7.0}}, "states_at_the_fermi_level_per_eV_per_atom": 0.49, "mean_states_per_eV_per_atom_in_ranges_from_the_fermi_level": {"−1.5 to 0 eV": 0.45, "−0.3 to 0 eV": 0.47, "0 to 0.3 eV": 0.54, "0 to 1.5 eV": 0.38}, "shares_at_the_fermi_level_percent": {"Sc 3d": 49, "Zn 3d": 2, "the rest": 49}, "states_at_the_fermi_level_per_eV_per_atom_of_its_element": {"Sc 3d": 1.2, "Zn 3d": 0.009}}, "structure": {"cell": {"a": 3.829, "c": 11.162}, "sites": [["Sc", "2a", 0, 0, 0], ["Zn", "4d", 0, 0.5, 0.25], ["Zn", "4e", 0, 0, 0.3942]], "relaxed_in": "r²SCAN", "starting_structure": "a calculated one from the Alexandria database"}, "ground_state": {"method": "r²SCAN", "program": "our DFT code", "energy_above_hull_meV_per_atom": 69, "magnetic_order": "none"}, "notes_on_the_results": {"notes": ["Within 1.5 eV of the Fermi level the density of states, per eV and atom and averaged over about 0.1 eV, is highest (0.59) at +0.40 eV. It stays above half of that from −2.53 to +0.68 eV, which reaches beyond those 1.5 eV. Within 1.5 eV of the Fermi level it is lowest (0.26) at +1.35 eV.", "The rest of the states lies in shells that aren't named, such as most elements' outer s, or in no orbital, as between the atoms. At the Fermi level it is so large that the named shells are a poor description. Most metals' empty p shells aren't projected on, so their neighbours' counts and shares take in part of that weight."]}, "run_times": {"this_property": ["Our DFT code, r²SCAN single point with density of states (5 atoms, 10×10×10 k-mesh, 18×18×18 k-mesh for the density of states): 24 s on 4 vCPUs (AMD EPYC)."]}}